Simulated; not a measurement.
{"series": "Capture at the (-2/-3) level of v_Si in α-quartz SiO₂, alone and with a neighbouring defect", "what_changes": "the neighbour", "about": "These values are gathered from the members' own records, and the series may have further members that aren't given here. A pair of members is compared in the methods that have both. The methods disagree on it if two put it in opposite orders, each by more than any stated margin, and it's otherwise too close to tell if one is within that margin. Signs are counted likewise. A percentage is null where the mean size is within the margin. Agreement between methods doesn't show that they're right.", "quantities": [{"quantity": "the level above the valence band, in eV", "methods_and_checks": ["DFT, in supercells of 120 to 224 sites, with the screened hybrid HSE06, r²SCAN with 1/ε∞ of exact exchange (DD-r²SCAN), the middle-range hybrid HISS and plain r²SCAN. Each has its own band edges and its own curves, along the line between the two charges' minima. A small v is a vacancy. HSE06's levels passed their lab check, missing 55 measured ones, mostly in Si, Ge and GaN, by 0.13 eV on average (10% of the gap), while HISS's and r²SCAN's failed it. HSE06's differences within a host missed by 0.14 eV, nearly their own mean size, its only three in oxides were about 0.4 eV too shallow, and no gate oxide or silicon nitride was checked."], "members": [{"member": "v_Si", "note": "Its own record has further notes.", "HSE06": 5.38, "r²SCAN": 4.21}, {"member": "v_Si–Li_i", "note": "Its own record has further notes.", "HSE06": 4.85, "DD-r²SCAN": 6.71, "HISS": 5.52, "r²SCAN": 4.05}, {"member": "C_Si–v_Si", "note": "Its own record has further notes.", "HSE06": 5.55, "r²SCAN": 4.37}], "agreement": {"margin": 0.03, "all methods": {"on_each_member's_sign": {"agree": 3, "disagree": 0}, "on_each_pair's_order": {"agree": 3, "disagree": 0}}, "r²SCAN against HSE06": {"on_each_member's_sign": {"agree": 3, "disagree": 0}, "on_each_pair's_order": {"agree": 3, "disagree": 0}, "mean_difference": -1.05, "mean_absolute_difference_as_percent_of_the_mean_size": 20.0, "mean_absolute_difference_in_changes_between_members_as_percent_of_their_mean_size": 54.3}}}, {"quantity": "the mean of the two charges' relaxation energies, in eV", "methods_and_checks": ["DFT, in supercells of 120 to 224 sites, with the screened hybrid HSE06, r²SCAN with 1/ε∞ of exact exchange (DD-r²SCAN), the middle-range hybrid HISS and plain r²SCAN. Each has its own band edges and its own curves, along the line between the two charges' minima. A small v is a vacancy. These missed their lab check: 20 in HSE06, mostly in GaN, were too large by 0.17 eV on average (53% of their mean), as an offset and not a factor, though changes within a host were good to 28%."], "members": [{"member": "v_Si", "note": "Its own record has further notes. HSE06's and r²SCAN's rest on an extended curve.", "HSE06": 3.76, "r²SCAN": 3.12}, {"member": "v_Si–Li_i", "note": "Its own record has further notes.", "HSE06": 1.42, "DD-r²SCAN": 1.71, "HISS": 1.66, "r²SCAN": 1.13}, {"member": "C_Si–v_Si", "note": "Its own record has further notes. HSE06's and r²SCAN's rest on an extended curve.", "HSE06": 3.65, "r²SCAN": 3.08}], "agreement": {"margin": 0.03, "all methods": {"on_each_member's_sign": {"agree": 3, "disagree": 0}, "on_each_pair's_order": {"agree": 3, "disagree": 0}}, "r²SCAN against HSE06": {"on_each_member's_sign": {"agree": 3, "disagree": 0}, "on_each_pair's_order": {"agree": 3, "disagree": 0}, "mean_difference": -0.5, "mean_absolute_difference_as_percent_of_the_mean_size": 17.0, "mean_absolute_difference_in_changes_between_members_as_percent_of_their_mean_size": 15.0}}}, {"quantity": "the classical barrier to capturing an electron, in eV, where the level is in the gap and the curves give one under 2.5", "methods_and_checks": ["DFT, in supercells of 120 to 224 sites, with the screened hybrid HSE06, r²SCAN with 1/ε∞ of exact exchange (DD-r²SCAN), the middle-range hybrid HISS and plain r²SCAN. Each has its own band edges and its own curves, along the line between the two charges' minima. A small v is a vacancy. These missed their lab check: half of 16 in HSE06 were 0.12 to 2.3 eV where the measured activation energy is under 0.09, so a high one doesn't show that the real capture is slow."], "members": [{"member": "v_Si", "note": "Its own record has further notes."}, {"member": "v_Si–Li_i", "note": "Its own record has further notes."}, {"member": "C_Si–v_Si", "note": "Its own record has further notes."}]}]}